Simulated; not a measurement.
{"formula": "C13H10Cl2N2PdS", "space_group": "P-1", "property": "effective masses", "method": {"name": "r²SCAN+rVV10 without spin–orbit coupling or phonons, as the bare bands' conductivity masses, averaged over each edge's carriers at 300 K", "program": "The DFT code and BoltzTraP2 26.3.1"}, "notes": ["A carrier's mass is the harmonic mean over directions.", "The distance to the next band is the least at one k-point, among the states within 0.1 eV of the edge.", "A density-of-states mass gives the effective density of states at 300 K, and can lie under the conductivity mass where a band isn't parabolic.", "Values are capped at 50 mₑ. A heavier mass is only rough, and the interpolation's noise can make it far too light.", "Coordinates of k are in the reciprocal axes of the conventional cell."], "caution": "Some of these results are doubtful; see the notes after them.", "structure": {"cell": {"a": 7.151, "b": 8.648, "c": 11.021, "alpha": 105.06, "beta": 92.83, "gamma": 96.59}, "sites": [["N", "2i", 0.2247, 0.0881, 0.0074], ["N", "2i", 0.266, 0.9444, 0.9716], ["H", "2i", 0.0844, 0.4449, 0.3623], ["H", "2i", 0.0894, 0.4602, 0.8413], ["H", "2i", 0.1406, 0.3704, 0.135], ["H", "2i", 0.179, 0.9699, 0.3845], ["H", "2i", 0.2311, 0.3703, 0.9359], ["H", "2i", 0.2623, 0.0942, 0.7865], ["H", "2i", 0.2902, 0.3665, 0.7809], ["H", "2i", 0.3322, 0.9744, 0.5664], ["H", "2i", 0.41, 0.6951, 0.5019], ["H", "2i", 0.4378, 0.5394, 0.6615], ["Pd", "2i", 0.2784, 0.8125, 0.0935], ["C", "2i", 0.1151, 0.325, 0.3159], ["C", "2i", 0.1286, 0.2104, 0.3831], ["C", "2i", 0.1446, 0.2826, 0.1891], ["C", "2i", 0.1706, 0.055, 0.3284], ["C", "2i", 0.1882, 0.1281, 0.1323], ["C", "2i", 0.2019, 0.012, 0.2022], ["C", "2i", 0.2313, 0.4362, 0.8639], ["C", "2i", 0.3006, 0.9734, 0.7576], ["C", "2i", 0.3087, 0.884, 0.8464], ["C", "2i", 0.3379, 0.9047, 0.6349], ["C", "2i", 0.3594, 0.7273, 0.8113], ["C", "2i", 0.3829, 0.7475, 0.599], ["C", "2i", 0.3961, 0.6595, 0.6874], ["S", "2i", 0.3909, 0.6212, 0.9278], ["Cl", "2i", 0.0928, 0.2624, 0.5424], ["Cl", "2i", 0.3049, 0.6844, 0.2515]], "relaxed_in": "r²SCAN+rVV10", "starting_structure": "a measured one from the Crystallography Open Database"}, "values": {"electron_mass_mₑ": 29, "electron_masses_by_direction_mₑ": {"at 27° from a": 14, "at 4° from [101]": 44, "normal to the ac plane": "over 50"}, "electron_density_of_states_mass_mₑ": 13, "effective_density_of_conduction_states_at_300_K_per_cm3": 1.2e+21, "conduction_bottom_at": "zone-boundary point k = (0, 0.5, 0)", "distance_to_the_next_conduction_band_eV": 0.17, "hole_mass_mₑ": 8.4, "hole_masses_by_direction_mₑ": {"at 11° from [1−1−1]": 3.5, "at 15° from [101]": 19, "at 9° from [110]": "over 50"}, "hole_density_of_states_mass_mₑ": 11, "effective_density_of_valence_states_at_300_K_per_cm3": 8.6e+20, "valence_top_at": "near k = (−0.1, 0.31, 0.14)", "distance_to_the_next_valence_band_eV": 0.01}, "ground_state": {"method": "r²SCAN+rVV10", "program": "dft", "energy_above_hull_meV_per_atom": 346, "magnetic_order": "none"}, "notes_on_the_results": {"notes": ["Electrons, whose edge lies at the zone-boundary point k = (0, 0.5, 0): 13.5 mₑ at 27° from a, 43.6 at 4° from [101] and 150 normal to the ac plane, with a harmonic mean of 29.1. Their density-of-states mass, with all bands and valleys, is 12.9 mₑ. At the edge's own wavevector, the next band lies 0.24 eV higher. Among the states within 0.1 eV of the edge, that vertical distance falls to about 0.17 eV.", "The valence band comes within 0.02 eV of its top at the zone-boundary point k = (0, 0.5, 0) too.", "Holes, whose edge lies at a point near k = (−0.1, 0.31, 0.14): 3.46 mₑ at 11° from [1−1−1], 18.7 at 15° from [101] and 60 at 9° from [110], with a harmonic mean of 8.36. Their band comes within 0.02 eV of that edge at the zone-boundary point k = (0, 0.5, 0), where the gap counts as direct. Their density-of-states mass, with all bands and valleys, is 10.6 mₑ. At the edge's own wavevector, the next band lies 0.26 eV lower. Among the states within 0.1 eV of the edge, that vertical distance falls to about 0.01 eV.", "HSE06 puts the valence top at zone-boundary point k = (0.5, 0, 0), so the holes' masses may differ from these.", "The remaining notes are on the crystal's structure and ground state.", "In our tests on crystals of molecules, so narrow a gap in r²SCAN+rVV10 was typically 25 to 40% narrower than HSE06's."], "on_the_method": {"known_error": "We have no test on crystals of molecules or on bands as narrow as its electrons' and holes', whose masses depend strongly on the functional, and whose real carriers often hop as small polarons."}}, "run_times": {"this_property": ["r²SCAN+rVV10 single point with band energies, 6 runs (58 atoms, 18 k-points): from 14 s (bands at 2 k-points) to 2.3 min (bands at 320 k-points) on 16 vCPUs (Intel Xeon), summing to 6.3 min.", "BoltzTraP2, band interpolation and Boltzmann transport (58 atoms, 7 bands, 327 irreducible k-points): 4 s on 4 vCPUs (Intel Xeon).", "Together these used 1.7 vCPU-hours."]}}